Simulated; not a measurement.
{"material": "amorphous Si₆₈Al₃₂ oxynitride with 49% N", "family": "silicate glasses and oxynitrides", "design": {"base": "Si", "second": "Al", "second_percent": 32, "third": null, "third_percent": 0, "fourth": null, "fourth_percent": 0, "nitrogen": 49}, "nominal_atomic_percent": {"Al": 12.91, "N": 29.23, "O": 30.42, "Si": 27.44}, "method": "One cell of this glass, which learned potentials quenched from the melt and DFT then relaxed. One cell's values scatter about the glass's. Springs kept the hot anions from pairing. So fast a quench leaves more disorder than a real glass has, and the composition may really crystallise or unmix. VASP then calculated the cells in r²SCAN+rVV10 at one k-point, without spin. A cell counts as relaxed if no force is over 0.15 eV/Å. A learned potential proposes how the ions follow a strain or a field, and directions in which it slides are pinned. That can leave one cell's modulus a fifth too high. The moduli are Voigt's averages, an upper bound. Neighbours are counted within 1.32 times the cation's usual distance to its three nearest anions, and their means are over the cations. The mean bond length averages each kind of bond's median. The formation energy is from the elements' crystals and molecules, whose runs had their own cutoff and k-meshes, with no correction. The electrons' responses are plain r²SCAN's. The spectrum is of independent electrons on a finer mesh, with the empty bands raised by HSE06's shift. Tauc's line is fitted where α is 30,000 to 200,000 per cm, and no gap is given where it ends well below the cells' lowest transitions. The index is at 633 nm, from ε∞ in a finite field, with that spectrum's dispersion.", "check_against_measurements": {"summary": "Against measurements on dense films and bulk glasses of oxides and oxynitrides, this method's mean error, and its root-mean-square error in a change, were: density 1% low and 5% (45 cases); Young's modulus 18% low and 21% (29 cases); index 1% high and 3% (34 cases); dielectric constant κ 3% low and 37% (76 cases); Tauc gap 13% low and 23% (31 cases, and 1 with no value). Over amorphous materials of all sorts, they were 1% high and 2% for 50 bond lengths, and 1% high and 13% for 53 coordination numbers. No formation energy or thermal conductivity was compared.", "properties": {"density": {"bar": "met", "least_change_taken_as_resolved": "12%"}, "Young's modulus": {"bar": "missed, with an error in a change of 21% (23% among films), against a bar of 11% and 64% for predicting no change", "least_change_taken_as_resolved": "26%"}, "refractive index": {"bar": "missed, with an error in a change of 4.1% among films, against a bar of 3.5% and 19% for predicting no change", "least_change_taken_as_resolved": "7%"}, "dielectric constant κ": {"bar": "missed, with an error in a change of 37% (45% among films), against a bar of 15% and 90% for predicting no change", "least_change_taken_as_resolved": "45%"}, "Tauc gap": {"bar": "missed, with an error in a change of 23%, against a bar of 9% and 39% for predicting no change", "least_change_taken_as_resolved": "26%"}, "mean bond length": {"bar": "missed, with an error in a change of 2.7% among films, against a bar of 2% and 22% for predicting no change", "least_change_taken_as_resolved": "4%"}, "mean coordination number": {"bar": "missed, with an error in a change of 13% (15% among films), against a bar of 10% and 69% for predicting no change", "least_change_taken_as_resolved": "17%"}}}, "atoms_in_the_cell": {"Al": 13, "N": 29, "O": 30, "Si": 27}, "density_g_per_cm3": 2.924, "youngs_modulus_gpa": 153.878, "mean_coordination": 4.075, "mean_bond_length_angstrom": 1.75, "formation_energy_ev_per_atom": -2.016, "static_dielectric_constant": 8.324, "refractive_index": 1.818, "tauc_gap_ev": 4.78, "bulk_modulus_gpa": 122.146, "shear_modulus_gpa": 59.641, "electronic_dielectric_constant": 3.233, "hse06_gap_between_levels_at_gamma_ev": 4.262, "failures": [], "structure_from_the_learned_potential": {"cubic_cell_side_angstrom": 10.431, "positions_angstrom": {"Al": [[8.219, 7.216, 2.157], [8.959, 10.1, 2.832], [2.882, 5.555, 7.902], [7.389, 10.001, 5.089], [9.775, 9.441, 0.234], [3.271, 2.903, 10.192], [4.533, 5.067, 3.463], [3.846, 7.345, 5.412], [1.85, 4.611, 5.107], [4.664, 9.555, 8.693], [9.28, 8.594, 7.625], [1.295, 1.803, 6.859], [1.158, 1.29, 1.313]], "N": [[9.157, 3.157, 3.936], [3.449, 8.142, 1.5], [7.901, 4.601, 5.882], [9.754, 0.723, 1.224], [0.006, 5.807, 9.708], [10.3, 0.465, 4.022], [8.605, 4.281, 8.592], [2.491, 6.534, 9.529], [6.358, 5.616, 7.873], [3.979, 4.074, 8.758], [7.463, 2.537, 1.74], [1.017, 8.643, 0.27], [5.963, 0.654, 8.674], [2.857, 4.47, 3.488], [8.345, 1.754, 9.569], [7.823, 8.724, 3.858], [8.736, 9.424, 9.142], [7.984, 5.95, 0.704], [8.109, 6.117, 3.702], [1.077, 2.647, 2.526], [5.531, 2.903, 6.734], [5.608, 4.752, 1.999], [1.058, 0.022, 6.542], [9.001, 6.745, 7.431], [0.765, 8.06, 7.924], [6.267, 7.59, 5.826], [4.815, 2.24, 0.712], [0.162, 5.457, 4.596], [2.92, 9.242, 8.494]], "O": [[6.47, 2.946, 4.242], [8.883, 9.736, 6.208], [5.247, 6.118, 10.165], [6.161, 0.272, 6.065], [1.191, 5.399, 7.312], [2.107, 1.656, 10.356], [5.276, 5.022, 5.031], [6.417, 3.885, 10.061], [0.982, 5.561, 1.715], [6.207, 7.427, 1.782], [5.774, 8.303, 8.386], [9.072, 8.675, 1.661], [1.11, 2.75, 5.277], [2.239, 10.265, 1.976], [4.51, 7.04, 3.726], [0.011, 2.405, 7.832], [3.111, 8.867, 5.833], [7.929, 1.921, 7.088], [6.863, 0.099, 0.472], [0.185, 8.294, 5.196], [2.972, 1.93, 7.43], [9.583, 3.588, 0.539], [4.965, 9.672, 2.64], [4.378, 10.206, 0.048], [2.287, 6.542, 5.089], [1.11, 7.817, 3.007], [2.424, 4.221, 0.603], [3.115, 4.322, 6.391], [7.73, 0.765, 3.704], [4.085, 6.702, 7.1]], "Si": [[7.727, 2.38, 3.427], [9.03, 4.936, 10.176], [7.657, 0.211, 9.429], [1.464, 5.632, 0.129], [0.14, 6.378, 8.05], [9.009, 4.836, 4.5], [0.218, 2.214, 3.949], [6.296, 5.94, 0.964], [10.383, 9.927, 5.397], [5.708, 7.095, 7.33], [1.893, 8.133, 9.304], [6.325, 3.936, 5.539], [3.926, 3.196, 7.22], [2.056, 9.182, 7.028], [8.831, 2.14, 0.714], [3.768, 9.847, 1.523], [8.92, 2.632, 8.22], [5.498, 4.869, 9.14], [5.558, 0.95, 10.401], [6.06, 3.345, 1.172], [6.363, 1.461, 7.11], [1.796, 8.476, 1.746], [8.006, 5.353, 7.42], [0.853, 7.012, 4.441], [1.807, 4.169, 2.248], [4.838, 8.01, 2.492], [7.409, 7.33, 4.663]]}}, "structure_relaxed_by_dft": {"cubic_cell_side_angstrom": 10.426, "positions_angstrom": {"Al": [[8.21, 7.231, 2.174], [8.962, 10.095, 2.829], [2.886, 5.559, 7.896], [7.384, 9.98, 5.081], [9.769, 9.439, 0.232], [3.266, 2.891, 10.176], [4.533, 5.074, 3.463], [3.845, 7.346, 5.41], [1.853, 4.605, 5.107], [4.659, 9.553, 8.686], [9.274, 8.583, 7.619], [1.298, 1.806, 6.853], [1.152, 1.291, 1.306]], "N": [[9.148, 3.139, 3.938], [3.449, 8.14, 1.504], [7.894, 4.591, 5.879], [9.749, 0.726, 1.222], [0.014, 5.797, 9.694], [10.298, 0.465, 4.017], [8.596, 4.283, 8.592], [2.494, 6.534, 9.525], [6.352, 5.612, 7.869], [3.984, 4.074, 8.755], [7.455, 2.535, 1.741], [1.014, 8.637, 0.268], [5.951, 0.66, 8.668], [2.86, 4.464, 3.482], [8.345, 1.752, 9.561], [7.813, 8.701, 3.845], [8.725, 9.411, 9.139], [7.989, 5.968, 0.71], [8.104, 6.101, 3.698], [1.072, 2.646, 2.522], [5.523, 2.898, 6.724], [5.604, 4.754, 1.999], [1.052, 0.03, 6.54], [8.994, 6.739, 7.413], [0.756, 8.062, 7.919], [6.263, 7.6, 5.828], [4.805, 2.235, 0.714], [0.164, 5.443, 4.596], [2.917, 9.24, 8.484]], "O": [[6.456, 2.941, 4.236], [8.875, 9.719, 6.198], [5.247, 6.123, 10.169], [6.157, 0.262, 6.055], [1.201, 5.402, 7.301], [2.098, 1.647, 10.338], [5.272, 5.028, 5.033], [6.422, 3.889, 10.061], [0.986, 5.561, 1.708], [6.216, 7.429, 1.793], [5.766, 8.298, 8.397], [9.078, 8.676, 1.666], [1.118, 2.747, 5.274], [2.227, 10.266, 1.981], [4.516, 7.045, 3.73], [0.013, 2.422, 7.818], [3.103, 8.867, 5.82], [7.921, 1.916, 7.088], [6.866, 0.106, 0.475], [0.199, 8.285, 5.205], [2.974, 1.924, 7.44], [9.574, 3.591, 0.544], [4.962, 9.682, 2.647], [4.375, 10.189, 0.051], [2.296, 6.53, 5.081], [1.113, 7.814, 3.014], [2.419, 4.209, 0.593], [3.115, 4.316, 6.385], [7.725, 0.752, 3.696], [4.084, 6.697, 7.092]], "Si": [[7.716, 2.368, 3.426], [9.026, 4.945, 10.178], [7.653, 0.212, 9.415], [1.471, 5.622, 0.121], [0.136, 6.371, 8.036], [9.002, 4.823, 4.495], [0.219, 2.207, 3.948], [6.303, 5.942, 0.97], [10.382, 9.92, 5.39], [5.709, 7.096, 7.332], [1.889, 8.132, 9.296], [6.317, 3.93, 5.534], [3.925, 3.196, 7.22], [2.053, 9.19, 7.021], [8.824, 2.14, 0.716], [3.757, 9.846, 1.532], [8.914, 2.638, 8.218], [5.497, 4.875, 9.14], [5.55, 0.945, 10.402], [6.053, 3.342, 1.176], [6.353, 1.456, 7.099], [1.79, 8.458, 1.741], [7.999, 5.347, 7.413], [0.857, 7.0, 4.443], [1.806, 4.165, 2.247], [4.841, 8.013, 2.492], [7.402, 7.311, 4.662]]}}, "run_times": ["melt and quench on the learned potential PET-MAD-S 1.6 (with VASP's single points, to correct its pressure), 6 runs (97 to 99 atoms): 4,753 to 5,066 s each on 4 vCPUs (AMD EPYC).", "r²SCAN+rVV10 relaxation in VASP, 6 runs (97 to 99 atoms): 176 to 329 s each on 16 vCPUs (AMD EPYC, Intel Xeon).", "r²SCAN response to a field in VASP, 4 runs (97 to 99 atoms): 498 to 886 s each on 16 vCPUs (AMD EPYC, Intel Xeon).", "r²SCAN+rVV10 force constants in VASP, 4 runs (97 to 99 atoms): 379 to 539 s each on 16 vCPUs (Intel Xeon).", "r²SCAN+rVV10 elastic constants in VASP, 6 runs (97 to 99 atoms): 579 to 1,111 s each on 16 vCPUs (AMD EPYC, Intel Xeon).", "HSE06 levels in VASP, 4 runs (97 to 99 atoms): 62 to 127 s each on 16 vCPUs (AMD EPYC, Intel Xeon).", "r²SCAN optical spectrum in VASP, 4 runs (97 to 99 atoms): 358 to 526 s each on 16 vCPUs (AMD EPYC)."]}